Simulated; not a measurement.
{"formula": "NiCoGeO4", "space_group": "Imma", "property": "altermagnetism and spin splitting", "method": {"name": "r²SCAN+U (U = 2.4 eV on Ni and 2.3 eV on Co)", "program": "dft", "known_error": "Its classing of a given order agreed with a second analysis for all 137 antiferromagnets in our tests, so it is as sure as the calculated order and structure."}, "notes": ["These values belong to the calculated collinear order, which may well not be the real one, and another order would have others.", "The remaining notes are on the crystal's structure and ground state.", "In our tests on oxides, the gap in r²SCAN with a U missed measured ones by 0.5 eV on average, and was about as often too wide as too narrow.", "r²SCAN+U can choose the wrong magnetic order, or give one to a crystal that really has none."], "values": {"is_altermagnet": false, "largest_spin_moment_within_a_sphere_μB": 2.61, "best_other_order_less_best_altermagnet_meV_per_magnetic_atom": -14}, "structure": {"cell": {"a": 5.845, "b": 5.883, "c": 8.277}, "sites": [["Ni", "4a", 0, 0, 0], ["Co", "4c", 0.25, 0.25, 0.25], ["Ge", "4e", 0, 0.25, 0.6263], ["O", "8h", 0, 0.0034, 0.7503], ["O", "8i", 0.2505, 0.25, 0.9978]], "relaxed_in": "r²SCAN+U (U = 2.4 eV on Ni and 2.3 eV on Co)", "starting_structure": "a calculated one from the Alexandria database"}, "ground_state": {"method": "r²SCAN+U", "program": "dft", "energy_above_hull_meV_per_atom": 19, "magnetic_order": "antiferromagnetic"}, "notes_on_the_results": {"notes": ["In the calculated order, spins are opposed in half of the Co–Ni pairs at 2.93 Å and in none of the Ni–Ni pairs at 2.94 Å. The real crystal's pattern can be another.", "It isn't an altermagnet, since a translation takes one spin's atoms to the other's, which makes the two spins' bands the same at every k-point. Of the orders that were searched, the best altermagnet lies 14 meV per Ni or Co atom higher. That compares the best order of each sort on the structure and k-points of the search's rougher runs, and so leaves out what each gains by relaxing.", "The remaining notes are on the crystal's structure and ground state.", "The crystal lies 19 meV per atom above another structure of this formula, one built by analogy with a form of ZnNiGeO₄, in space group P4_122."]}}